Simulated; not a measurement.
{"formula": "Mg3BN3", "space_group": "P6_3/mmc", "property": "Seebeck coefficient against doping and temperature", "of": {"carriers": "holes"}, "method": {"name": "Boltzmann equation at a constant relaxation time, on r²SCAN's bands with spin–orbit coupling", "program": "The DFT code and BoltzTraP2 26.3.1", "known_error": "In our only tests with gaps over 1 eV in r²SCAN, on three oxides and TiCoSb, whose gaps reach 2.2 eV, it fell short of all 14 measured coefficients, typically by a third. Our checks add no k-points between the lines that a note describes, so a value can occasionally be off by several times what they show, above all where many bands cross near an edge, as in a supercell."}, "notes": ["Each mass is that of one parabolic band with as many holes and the same conductivity or Seebeck coefficient.", "While one sign of carrier conducts, the coefficient depends on how the relaxation time changes with energy, and not on its length. The second set of values has scattering in proportion to the density of states, which in doped crystals missed measurements by more, nearly always falling short, and sometimes had the wrong sign.", "Doping only moves the Fermi level in the static crystal's bands, which is crude at 10²¹ per cm³. Phonon drag and polarons are left out, and whether the crystal can be so doped or so heated isn't calculated.", "The remaining notes are on the crystal's structure and ground state.", "The gap in r²SCAN is typically 20 to 30% too narrow, by our tests."], "caution": "Some of these results are doubtful; see the notes after them.", "values": {"net_doping_per_cm3": [1e+18, 1e+19, 1e+20, 1e+21], "seebeck_coefficient_microvolt_per_K": {"300 K": [723, 525, 326, 131], "600 K": [786, 588, 389, 193], "900 K": [826, 628, 430, 233]}, "seebeck_coefficient_with_scattering_by_density_of_states_microvolt_per_K": {"300 K": [703, 505, 310, 123], "600 K": [772, 574, 376, 180], "900 K": [809, 613, 415, 218]}, "seebeck_coefficient_by_axis_microvolt_per_K": {"a": {"300 K": [725, 526, 328, 131], "600 K": [786, 588, 390, 193], "900 K": [826, 628, 430, 233]}, "c": {"300 K": [null, null, null, null], "600 K": [null, null, null, null], "900 K": [null, null, null, null]}}, "conductivity_over_relaxation_time_1e18_per_ohm_m_s": {"300 K": [0.0084, 0.084, 0.84, 8.7], "600 K": [0.0086, 0.086, 0.86, 8.6], "900 K": [0.0086, 0.086, 0.86, 8.6]}, "conductivity_over_relaxation_time_by_axis_1e18_per_ohm_m_s": {"a": {"300 K": [0.012, 0.12, 1.2, 13], "600 K": [0.013, 0.13, 1.3, 13], "900 K": [0.013, 0.13, 1.3, 13]}, "c": {"300 K": [null, null, null, null], "600 K": [null, null, null, null], "900 K": [null, null, null, null]}}, "undoped_seebeck_coefficient_microvolt_per_K": {"900 K": -796}, "undoped_seebeck_coefficient_with_scattering_by_density_of_states_microvolt_per_K": {"900 K": -994}, "undoped_seebeck_coefficient_by_axis_microvolt_per_K": {"a": {"900 K": -737}, "c": {"900 K": -1028}}, "undoped_conductivity_over_relaxation_time_1e18_per_ohm_m_s": {"900 K": 0.00014}, "undoped_conductivity_over_relaxation_time_by_axis_1e18_per_ohm_m_s": {"a": {"900 K": 0.00017}, "c": {"900 K": 8.4e-05}}, "undoped_carriers_of_each_sign_per_cm3": {"900 K": 1700000000000000.0}, "fermi_level_below_the_valence_band_top_eV": {"300 K": [-0.15, -0.09, -0.03, 0.05], "600 K": [-0.35, -0.23, -0.11, 0.03], "900 K": [-0.57, -0.39, -0.21, -0.01]}, "conductivity_mass_in_electron_masses": {"300 K": [3.4, 3.4, 3.3, 3.3], "600 K": [3.3, 3.3, 3.3, 3.3], "900 K": [3.3, 3.3, 3.3, 3.3]}, "seebeck_mass_in_electron_masses": {"300 K": [5.9, 5.9, 5.8, 5.0], "600 K": [4.8, 4.8, 4.8, 4.5], "900 K": [4.4, 4.4, 4.4, 4.2]}, "highest_power_factor_over_relaxation_time_1e10_W_per_m_K2_s": {"300 K": 15, "600 K": 32, "900 K": 47}, "doping_at_that_power_factor_per_cm3": {"300 K": 7e+20, "600 K": 1e+21, "900 K": 1e+21}, "seebeck_coefficient_at_that_power_factor_microvolt_per_K": {"300 K": 165, "600 K": 193, "900 K": 233}, "gap_of_these_bands_eV": 1.82}, "structure": {"cell": {"a": 3.535, "c": 16.005}, "sites": [["Mg", "2b", 0, 0, 0.25], ["Mg", "4f", "1/3", "2/3", 0.1227], ["B", "2a", 0, 0, 0], ["N", "2c", "1/3", "2/3", 0.25], ["N", "4e", 0, 0, 0.0837]], "relaxed_in": "r²SCAN", "starting_structure": "a measured one from the Crystallography Open Database"}, "ground_state": {"method": "r²SCAN", "program": "dft", "energy_above_hull_meV_per_atom": 16, "magnetic_order": "none"}, "notes_on_the_results": {"notes": ["The bands have a gap of 1.82 eV, against a gap of 1.83 eV without spin–orbit coupling.", "The sums count the calculated bands' states within 1.2 eV of the band edges, with BoltzTraP2's limit on the Fermi function's argument (fd._FD_XMAX) set to 60. For the second set, our script finds the mean squared velocity at each energy in bins of 0.005 meV, on up to eight randomly shifted k-meshes.", "BoltzTraP2 interpolated the bands from 111 k-points that symmetry leaves distinct, and misses further points near the edges by about 1 meV. The crystal's lattice planes lie up to 16.0 Å apart, so each k-point near a band edge was put on a line of 12 across the zone, at right angles to those planes. As a check, the sums were repeated with lines of half as many, and with a Fourier series that is smoother from one line to the next, each time with other random shifts. That changes the given tables of Seebeck coefficients and conductivities by 4% or less, with a coefficient's size taken as at least 86 μV/K and at most 500. Any that it changes by over 5%, or doesn't give, is null, as is an axis's coefficient wherever its conductivity is. So is any mass or power factor that rests on one, or itself changes by over 10%, or whose best doping isn't settled.", "The undoped values hang on the gap, and the coefficient above all on the assumption that electrons and holes have the same relaxation time. At 900 K they hold only for a perfect crystal, since a real one's defects can outnumber so few carriers. At 300 and 600 K so few carriers cross the gap that they aren't given.", "The values without an axis are for grains of all orientations side by side. It can conduct under 5% as well along c as it does at best, so the coefficient there is of little use.", "The highest power factor is sought among the dopings of 10¹⁷ to 10²¹ per cm³ that give the coefficient the carriers' own sign, and leave the Fermi level within 0.5 eV of the gap. At 600 and 900 K it is still rising at one of those limits.", "The remaining notes are on the crystal's structure and ground state.", "Only estimates put some other structures of this formula higher, so one may still be lower. They rest partly on a stored DFT result in the DFT code's r²SCAN+rVV10, shifted by a fit to the scale of the DFT code's r²SCAN, and partly on a structure that a learned potential relaxed, and DFT didn't."]}, "run_times": {"this_property": ["r²SCAN+SOC single point with band energies, 3 runs (14 atoms, 98 k-points): from 7 s (bands at 6 k-points) to 18 s (bands at 32 k-points) on 16 vCPUs (AMD EPYC), summing to 39 s.", "r²SCAN+SOC single point with band energies (14 atoms, 98 k-points, bands at 73 k-points): 2.0 min on 4 vCPUs (Intel Xeon).", "BoltzTraP2, band interpolation and Boltzmann transport, 3 runs (14 atoms, 6 bands): from 17 s (72 irreducible k-points) to 21 s (111 irreducible k-points) on 4 vCPUs (AMD EPYC), summing to 57 s.", "Together these used 22 vCPU-minutes."]}}